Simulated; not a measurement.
{"formula": "Ru2TiSn", "space_group": "Fm-3m", "property": "relaxed structure and ground state", "method": {"name": "vdW-DF-cx", "program": "VASP 6.6.1", "in_general": "The crystal is relaxed with density functional theory in VASP, a plane-wave PAW code, using vdW-DF-cx, a nonlocal van der Waals functional, with spin. DFT starts from a learned potential's guess (PET-MAD or PET-OMat) where that lies near the starting structure, and from the starting structure too where the guess goes far. A few collinear magnetic orders are tried wherever a moment survives, and the relaxation keeps the starting symmetry unless such an order lowers it. All this is at 0 K, for perfectly ordered crystals, without zero-point energy, spin–orbit coupling or a Hubbard U. VASP gives the energies, forces and stresses, and our own optimiser moves the atoms and the cell, with the stress corrected for the finite cutoff."}, "structure": {"cell": {"a": 6.23}, "sites": [["Ru", "8c", 0.25, 0.25, 0.25], ["Ti", "4a", 0, 0, 0], ["Sn", "4b", 0.5, 0.5, 0.5]], "relaxed_in": "vdW-DF-cx", "starting_structure": "a calculated one from the Materials Cloud three-dimensional crystals database, as copied in the data set Massive Atomic Diversity", "before_relaxation": {"space_group": "Fm-3m", "cell": {"a": 6.216}, "sites": [["Ru", "8c", 0.25, 0.25, 0.25], ["Ti", "4a", 0, 0, 0], ["Sn", "4b", 0.5, 0.5, 0.5]]}}, "values": {"volume_Å3_per_atom": 15.11, "density_g_per_cm3": 10.13, "formation_energy_eV_per_atom": -0.582, "band_gap_eV": 0.0, "magnetic_order": "none"}, "notes_on_the_results": {"notes": ["Relaxed Ru₂TiSn: space group Fm-3m, 4 atoms in the primitive cell, 15.11 Å³ per atom, 10.13 g/cm³", "Neighbours: Ru has 4 Ti at 2.70 Å, 4 Sn at 2.70 Å and 6 Ru at 3.11 Å. Ti has 8 Ru at 2.70 Å and 6 Sn at 3.11 Å. Sn has 8 Ru at 2.70 Å and 6 Ti at 3.11 Å.", "Formation energy: −0.582 eV per atom, from hcp Ru (space group P6_3/mmc), ω-Ti (space group P6/mmm; vdW-DF-cx puts this form 14 meV per atom lower than hcp Ti) and white Sn (space group I4_1/amd; vdW-DF-cx puts this form 56 meV per atom lower than grey Sn).", "Magnetism: no moments. No lower state came from starting with parallel spins.", "Band gap (vdW-DF-cx): none, as the valence and conduction bands overlap, by at least 0.07 eV. The density of states at the Fermi level, averaged over about 0.1 eV, is 0.04 per eV per atom."]}, "run_times": {"this_calculation": ["VASP, vdW-DF-cx single point, 3 runs (4 atoms, light settings): from 20 s (7×7×7 k-mesh) to 41 s (7×7×7 k-mesh, spin-polarised) on 16 vCPUs, summing to 93 s.", "The learned potential PET-OMat, finite-difference Hessian to precondition DFT's relaxation, 2 runs (4 atoms): 7 to 8 s each on 4 vCPUs (Intel Xeon).", "VASP, vdW-DF-cx relaxation, 2 runs (4 atoms): 54 s (7×7×7 k-mesh, 2 steps) and 2.6 min (12×12×12 k-mesh, 3 steps) on 16 vCPUs.", "VASP, vdW-DF-cx single point with band energies (4 atoms, 9×9×9 k-mesh, bands at 311 k-points): 86 s on 16 vCPUs (AMD EPYC).", "Together these used 1.8 vCPU-hours."]}}